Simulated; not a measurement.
{"formula": "BaZnO2", "space_group": "P3_121", "property": "surface energy and band edges", "of": {"face": "(1 0 -1 0)", "terminations": ["O, with BaZn at 0.65 Å beneath it as cut", "O, with Ba at 0.25 Å beneath it as cut"]}, "method": {"name": "r²SCAN on a slab, with HSE06 for the band edges that are marked so", "program": "dft", "known_error": "In our tests on ten faces, ionisation energies were on average 0.4 eV off in HSE06 and 0.8 in r²SCAN, and up to 1.1 and 1.7 too low (MgO), and seven faces' affinities 0.3 and 0.4 eV off on average, and up to 0.9 and 1.2; the surface energy is untested."}, "notes": ["The band edges are the crystal's own, and leave out the face's states in the gap, which either side may hold.", "The cut breaks 15.2 Ba–O (2.66 to 3.27 Å) and 5.1 Zn–O (1.92 Å) bonds per nm², for the two new faces together.", "The slab's two sides differ, so its energy and stress are their means, and any pair of numbers is in the order of the terminations.", "The slab is bare and stoichiometric. A learned potential (PET-OMat) chose its cut and starting positions, from which r²SCAN relaxed it, with its middle held. A reconstruction may have been missed.", "The remaining notes are on the crystal's structure and ground state.", "The gap in r²SCAN is typically 20 to 30% too narrow, by our tests."], "structure": {"cell": {"a": 5.881, "c": 6.729}, "sites": [["Ba", "3a", 0.346, 0, "1/3"], ["Zn", "3b", 0.4162, 0, "5/6"], ["O", "6c", 0.1272, 0.7036, 0.9593]], "relaxed_in": "r²SCAN", "starting_structure": "a measured one from the Crystallography Open Database", "slab": {"atoms": 48, "thickness_A": 20.4, "surface_cell": {"a": 5.88, "b": 6.73, "gamma": 90.0}}}, "values": {"mean_surface_energy_J_per_m2": 0.99, "ionisation_energy_eV": [4.5, 4.48], "electron_affinity_eV": [1.64, 1.62], "ionisation_energy_hse06_eV": [5.2, 5.2], "electron_affinity_hse06_eV": [1.26, 1.26], "filled_surface_states_above_valence_top_eV": 0.43, "empty_surface_states_below_conduction_bottom_eV": 0.22, "mean_tensile_surface_stress_averaged_over_directions_N_per_m": -0.2, "outer_atoms_move_out_from_slab_middle_A": [{"O": -0.21}, {"O": -0.12}]}, "ground_state": {"method": "r²SCAN", "program": "dft", "energy_above_hull_meV_per_atom": 0, "magnetic_order": "none"}, "notes_on_the_results": {"notes": ["Another cut of this face gives 0.97 J/m², as the mean of its two sides."]}, "run_times": {"this_property": ["The learned potential PET-OMat, screening and relaxations of candidate slabs, 3 runs (at most 128 atoms): from 47 s (1 face) to 6.4 min (12 faces) on 16 vCPUs, summing to 8.6 min.", "r²SCAN relaxation in a fixed cell, 8 runs (cell with vacuum): from 68 s (36 atoms, 9 k-points, 7 steps) to 9.6 min (72 atoms, 6 k-points, 6 steps) on 16 vCPUs, summing to 31 min.", "r²SCAN single point, 12 runs (cell with vacuum): from 18 s (36 atoms, 12 k-points) to 2.4 min (72 atoms, 8 k-points) on 16 vCPUs (AMD EPYC), summing to 8.1 min.", "r²SCAN single point, 6 runs: from 8 s (12 atoms, 60 k-points) to 43 s (48 atoms, 3 k-points, cell with vacuum) on 4 vCPUs, summing to 2.6 min.", "r²SCAN single point with band energies, 4 runs (cell with vacuum): from 1.7 min (48 atoms, 12 k-points, bands at 29 k-points) to 4.1 min (72 atoms, 8 k-points, bands at 22 k-points) on 16 vCPUs, summing to 13 min.", "r²SCAN single point with band energies, 2 runs (12 atoms, bands at 1 k-point): 4 s (4×4×4 k-mesh) and 7 s (36 k-points) on 4 vCPUs.", "HSE06 single point with band energies (12 atoms, 4×4×4 k-mesh, bands at 1 k-point): 1.7 min on 16 vCPUs (Intel Xeon).", "HSE06 single point, 4 runs (cell with vacuum): from 4.5 min (36 atoms, 6 k-points) to 12 min (48 atoms, 6 k-points) on 16 vCPUs, summing to 32 min.", "Together these used 25 vCPU-hours.", "These runs were for 4 cuts of its faces together."]}}